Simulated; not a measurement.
{"formula": "La5Mg4Cu", "space_group": "P4/mmm", "property": "magnetic ground state among collinear orders", "method": {"name": "r²SCAN", "program": "dft", "known_error": "On metals with no moment on V to Ni or in an f shell in our tests, it told rightly whether a magnet has a net moment or is an antiferromagnet in 4 of 7, gave moments to 7 of 18 that have no magnetic order, and made weak magnets' moments several times too large. Its competing phases and elements may have used any of our builds. Put on one zero, their energies agreed within 0.13 meV per atom in nine of ten, but about one magnetic run in fifty ended in another state."}, "notes": ["The moments are spins alone, and a site's is that within a sphere whose radius is about 0.4 of its atom's shortest bond.", "A label such as La1 counts that element's sites, in the structure's order."], "caution": "Some of these results are doubtful; see the notes after them.", "values": {"magnetic_order": "ferrimagnetic", "kind_of_order_is_decided_in_this_method": false, "net_moment_μB_per_formula_unit": 0.35, "magnetisation_T": 0.013, "site_moments_μB": {"La1": -0.12, "La2": 0.13}, "spin_polarisation_at_fermi_level_percent": -5, "list_of_orders": [{"order": "parallel spins", "energy_meV_per_magnetic_atom": 0}, {"order": "no moments", "energy_meV_per_magnetic_atom": 3.7}]}, "structure": {"cell": {"a": 3.867, "c": 20.04}, "sites": [["La", "1a", 0, 0, 0], ["La", "2g", 0, 0, 0.2057], ["La", "2g", 0, 0, 0.419], ["Mg", "2h", 0.5, 0.5, 0.1029], ["Mg", "2h", 0.5, 0.5, 0.3099], ["Cu", "1d", 0.5, 0.5, 0.5]], "relaxed_in": "r²SCAN", "starting_structure": "a calculated one from the Alexandria database"}, "ground_state": {"method": "r²SCAN", "program": "dft", "energy_above_hull_meV_per_atom": 20}, "notes_on_the_results": {"notes": ["By their coarse meshes of k-points, the list's energies can be several meV off.", "The polarisation is averaged over about 0.1 eV, and is negative since it favours the minority spin.", "The magnetic order is undecided, since the lowest states are too close to rank with confidence. One of them has no moments, and the values are for another. Spins are parallel out to 3.87 Å, and opposed in all of the La1–La2 pairs at 4.12 Å and in none of the La1–La1 pairs at 5.47 Å. DFT often gives a metal weak moments that the real one lacks, so this one's may not be real.", "This is the lowest state found from seven collinear starts. The list's distances and energies, per magnetic atom, are from rougher runs with fewer k-points, on the structure relaxed from parallel spins. With the full k-points, and relaxed only where that promised a gain, the best other state whose large spins aren't parallel lies 4.0 meV per magnetic atom higher. The atoms that count as magnetic here are 3/5 of the La."]}}